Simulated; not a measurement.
{"formula": "C12H22CaO14", "space_group": "C2", "property": "electronic permittivity and Born charges", "method": {"name": "HSE06 perturbation theory, with the ions held, on the structure from r²SCAN+rVV10", "program": "dft", "known_error": "In our tests of HSE06 on 19 crystals without moments, the electronic permittivity was typically 2% from the measured one, and at worst 35% too low, but no tested crystal was molecular or hydrogen-bonded."}, "notes": ["The indices and the reflectance, at normal incidence, hold well below the gap and above the vibrations, and the polarisability is by Clausius and Mossotti's relation. A single permittivity is a mean over directions, and the single index and the reflectance follow from the mean electronic permittivity. The principal indices are listed lowest first, and the birefringence is their spread.", "Tensors have x along a and y in the plane of a and b, and a Born tensor is that of the atom at its site's listed position, with a row for each direction of the field. An element's sites are numbered in the structure's order.", "The structure's stability wasn't tested in HSE06.", "The remaining notes are on the crystal's structure and ground state.", "The gap in r²SCAN+rVV10 is typically 20 to 30% too narrow, by our tests."], "structure": {"cell": {"a": 15.56, "b": 5.747, "c": 8.988, "beta": 100.54}, "sites": [["Ca", "2a", 0, 0.0054, 0], ["H", "4c", 0.0144, 0.8849, 0.3705], ["H", "4c", 0.0817, 0.5431, 0.0877], ["H", "4c", 0.12, 0.743, 0.8236], ["H", "4c", 0.1151, 0.5696, 0.3626], ["H", "4c", 0.1289, 0.1958, 0.2562], ["H", "4c", 0.1209, 0.9739, 0.4608], ["H", "4c", 0.1163, 0.0625, 0.6648], ["H", "4c", 0.1882, 0.4134, 0.6168], ["H", "4c", 0.2116, 0.9058, 0.1873], ["H", "4c", 0.2242, 0.5286, 0.0865], ["H", "4c", 0.2491, 0.3587, 0.389], ["C", "4c", 0.0801, 0.9279, 0.3529], ["C", "4c", 0.118, 0.7177, 0.2863], ["C", "4c", 0.1201, 0.3129, 0.8392], ["C", "4c", 0.1472, 0.0753, 0.7844], ["C", "4c", 0.2122, 0.7623, 0.2681], ["C", "4c", 0.2467, 0.051, 0.7941], ["O", "4c", 0.064, 0.6771, 0.1435], ["O", "4c", 0.0716, 0.1215, 0.252], ["O", "4c", 0.0956, 0.3185, 0.9651], ["O", "4c", 0.1156, 0.9, 0.8698], ["O", "4c", 0.1248, 0.4842, 0.7541], ["O", "4c", 0.2354, 0.3399, 0.2788], ["O", "4c", 0.2382, 0.3301, 0.5885]], "relaxed_in": "r²SCAN+rVV10", "starting_structure": "a measured one from the Crystallography Open Database"}, "values": {"electronic_permittivity": 2.45, "refractive_index": 1.56, "principal_refractive_indices": [1.521, 1.575, 1.595], "birefringence": 0.074, "reflectance_below_the_gap": 0.048, "electronic_polarisability_Å3_per_formula_unit": 30.7, "electronic_permittivity_tensor": [[2.39, 0, -0.11], [0, 2.48, 0], [-0.11, 0, 2.47]], "born_charges_e": [{"site": "Ca", "mean": 2.4, "tensor": [[2.7, 0, 0.13], [0, 2.15, 0], [-0.17, 0, 2.35]]}, {"site": "H1", "mean": -0.02, "tensor": [[-0.15, -0.01, 0.03], [-0.03, 0, 0.03], [0.09, 0.03, 0.1]]}, {"site": "H2", "mean": 0.69, "tensor": [[0.46, -0.1, -0.15], [-0.11, 0.84, 0.42], [-0.22, 0.53, 0.78]]}, {"site": "H3", "mean": 0.78, "tensor": [[0.39, -0.07, 0.05], [-0.12, 1.65, 0.46], [0.04, 0.09, 0.3]]}, {"site": "H4", "mean": -0.04, "tensor": [[0.03, -0.03, -0.02], [-0.04, -0.04, 0.08], [0.01, 0.15, -0.1]]}, {"site": "H5", "mean": 0.6, "tensor": [[0.76, 0.33, 0.01], [0.46, 0.72, 0.09], [-0.02, 0.04, 0.33]]}, {"site": "H6", "mean": 0.0, "tensor": [[0.1, -0.01, -0.04], [0, 0, 0.04], [-0.13, -0.02, -0.1]]}, {"site": "H7", "mean": -0.03, "tensor": [[0.04, 0.01, -0.03], [-0.03, -0.02, 0.06], [-0.07, 0.01, -0.12]]}, {"site": "H8", "mean": 0.59, "tensor": [[0.76, -0.17, -0.35], [-0.07, 0.46, 0.02], [-0.36, 0.1, 0.55]]}, {"site": "H9", "mean": 0.0, "tensor": [[0.08, -0.02, -0.01], [-0.01, -0.01, 0.03], [-0.01, 0.08, -0.07]]}, {"site": "H10", "mean": 0.01, "tensor": [[0.06, -0.01, 0.02], [0.01, 0.03, 0.04], [0.04, 0, -0.07]]}, {"site": "H11", "mean": 0.58, "tensor": [[0.35, -0.04, -0.11], [-0.03, 0.33, -0.21], [-0.11, -0.08, 1.05]]}, {"site": "C1", "mean": 0.57, "tensor": [[0.31, -0.06, -0.07], [0.06, 0.85, -0.32], [0.05, -0.4, 0.55]]}, {"site": "C2", "mean": 0.54, "tensor": [[0.46, 0.19, 0.39], [0.13, 0.27, 0.06], [0.2, 0.14, 0.89]]}, {"site": "C3", "mean": 1.64, "tensor": [[0.9, -0.08, -1.14], [0.04, 1.83, -0.54], [-0.95, -0.44, 2.2]]}, {"site": "C4", "mean": 0.42, "tensor": [[0.4, 0.49, -0.09], [0.64, 0.43, -0.4], [0.01, -0.47, 0.42]]}, {"site": "C5", "mean": 0.44, "tensor": [[0.3, 0, 0.27], [0.1, 0.31, 0.22], [0.3, 0.24, 0.71]]}, {"site": "C6", "mean": 0.54, "tensor": [[0.43, -0.18, -0.3], [-0.38, 0.82, 0.4], [-0.13, 0.34, 0.37]]}, {"site": "O1", "mean": -1.12, "tensor": [[-0.89, 0.06, -0.26], [0.04, -1.05, -0.27], [-0.13, -0.35, -1.43]]}, {"site": "O2", "mean": -1.06, "tensor": [[-0.88, -0.14, -0.09], [-0.26, -1.29, 0.24], [0.04, 0.2, -1.01]]}, {"site": "O3", "mean": -1.5, "tensor": [[-1.21, -0.01, 0.84], [-0.16, -1.21, -0.04], [0.76, -0.27, -2.07]]}, {"site": "O4", "mean": -1.23, "tensor": [[-1.15, -0.25, 0.23], [-0.18, -1.75, 0.02], [0.2, 0.24, -0.79]]}, {"site": "O5", "mean": -1.42, "tensor": [[-0.87, -0.14, 0.54], [0.02, -2.11, 0.25], [0.38, 0.61, -1.3]]}, {"site": "O6", "mean": -1.09, "tensor": [[-1.01, -0.27, 0.22], [-0.3, -1.3, 0.44], [0.16, 0.26, -0.95]]}, {"site": "O7", "mean": -1.1, "tensor": [[-1.04, 0.13, -0.03], [0.08, -0.82, 0.33], [-0.05, 0.15, -1.44]]}]}, "ground_state": {"method": "r²SCAN+rVV10", "program": "dft", "energy_above_hull_meV_per_atom": 182, "magnetic_order": "none"}, "notes_on_the_results": {"notes": ["Light that passes straight through the layers has indices of 1.544 and 1.575, which differ by 0.031.", "The remaining notes are on the crystal's structure and ground state.", "Its volume ends 6% smaller than in the measured structure from which it began. The calculation leaves out thermal and zero-point expansion."]}, "run_times": {"this_property": ["HSE06 single point (49 atoms, 9 k-points): 18 s on 16 vCPUs (Intel Xeon).", "HSE06 DFPT permittivity and Born charges with their ground state (49 atoms, 9 k-points, further k-points of its own for the field's response): 1.7 min on 16 vCPUs (Intel Xeon).", "Together these used 32 vCPU-minutes."]}}